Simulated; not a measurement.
{"formula": "La2Au2Ge3", "space_group": "Cmcm", "property": "Mössbauer parameters", "of": {"nucleus": "197Au"}, "method": {"name": "r²SCAN", "program": "dft", "known_error": "Those of linear gold(I) were 11 to 38% too small, and those of square-planar gold(III) up to 1.9 mm/s off, most of all where the measured one is near zero."}, "notes": ["Spin–orbit coupling is left out, which can move the gradients at and beside Au. In our tests it moved some heavy elements' by next to nothing, and Bi's in Bi₂Se₃ by over half.", "Where the asymmetry is near 1, the signs and Vzz's axis say little.", "The line was fitted to shifts from −1.47 to +2.45 mm/s, so one outside that range may be further off."], "structure": {"cell": {"a": 4.586, "b": 19.21, "c": 7.12}, "sites": [["La", "4c", 0, 0.0525, 0.25], ["La", "4c", 0, 0.8423, 0.25], ["Au", "8f", 0, 0.3144, 0.5535], ["Ge", "4c", 0, 0.2228, 0.25], ["Ge", "8f", 0, 0.4417, 0.0728]], "relaxed_in": "r²SCAN", "starting_structure": "a calculated one from the Alexandria database"}, "values": {"sites": {"Au": {"isomer_shift_mm_per_s": null, "quadrupole_splitting_mm_per_s": -1.08, "Vzz_1e21_V_per_m2": -9.11, "asymmetry": 0.88, "Vzz_axis": "towards a neighbouring Au"}}}, "ground_state": {"method": "r²SCAN", "program": "dft", "energy_above_hull_meV_per_atom": 55, "magnetic_order": "none"}, "notes_on_the_results": {"notes": ["The parameters are for atoms at rest. Velocities are for the γ ray of 77.3 keV. The splitting has the sign of eQVzz, for the ground level's tabulated quadrupole moment Q of +547 mb (Stone, IAEA, INDC(NDS)-0833, 2021).", "At Au the isomer shift comes out as +2.49 mm/s.", "By Löwdin's projections in the DFT code, Au's d orbitals hold 9.61 electrons, and dxy + dx²−y² − (dxz + dyz)/2 − dz² is +0.01, with z along the axis of Vzz. These counts move charge from anions to cations, so they compare only between sites with like neighbours, and to about 0.03 electron. A positive imbalance makes Vzz more positive, but uneven p orbitals, which aren't counted, often outweigh it.", "The isomer shift is against a source in Pt, from the density at the nucleus by a straight line that is fitted to the measured shifts of 12 sites. It misses those by nearly a fifth of their range, so the shift isn't given as a value."]}, "run_times": {"this_property": ["r²SCAN single point with electric field gradients (14 atoms, 756 k-points): 4.4 min on 4 vCPUs (Intel Xeon).", "r²SCAN single point with electric field gradients on a coarser k-mesh as a check (14 atoms, 360 k-points): 3.4 min on 4 vCPUs (Intel Xeon).", "r²SCAN single point (14 atoms, 360 k-points): 32 s on 16 vCPUs (Intel Xeon).", "Together these used 40 vCPU-minutes."]}}